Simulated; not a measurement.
{"formula": "LaRh2Ge2", "space_group": "P4/nmm", "property": "orbital make-up of the electronic states", "method": {"name": "r²SCAN, with Löwdin's projections of the states", "program": "our DFT code", "known_error": "In our tests on 61 crystals, our DFT code and VASP agreed within 0.05 eV on a centre and 1 point on a share nine times in ten, but another choice of orbitals often changes a share by 10 to 60% of itself, and typically moves a centre by 0.1 eV, or by 0.3 for an early metal's d and 0.7 for a metal's p."}, "notes": ["Our DFT code projects the states on free atoms' orbitals, made orthogonal by Löwdin's method, and our own script averages over energy, so counts and shares are approximate.", "A shell's centre is the mean energy of the middle 80% of its filled states, over all its element's atoms, and its marks are the means around their 10% and 90% points. Its count includes its share of the bonds, so a formally empty shell has one too.", "Energies are from the Fermi level, and states are counted down to −12 eV, or −17 for La 5d, Ge 4s and Ge 4p. A shell may have gaps between its marks, so its centre is a mean and needn't be a level. Weight in a distant band can pull a mark far out, and the centre too.", "Densities of states are of both spins, and are converged to about 5%, except beside narrow peaks and in dips. Those at the Fermi level are averaged over about 0.1 eV, so beside a steep edge they take in its tail.", "The rest of the states lies in shells that aren't named, such as most elements' outer s, or in no orbital, as between the atoms. Most metals' empty p shells aren't projected on, so their neighbours' counts and shares take in part of that weight.", "The d shell of La is wide enough to take in part of the neighbours' states, so its weight in the filled states and at the Fermi level can be too high.", "The f shell of La is empty in the free atom, so its count is mixed in from other states, and its weight in the filled states and at the Fermi level depends much on the projection."], "caution": "The crystal's structure or ground state is in some doubt; see the notes after the results.", "values": {"filled_shells": {"La 5d": {"electrons_per_atom": 2.1, "centre_eV": -2.71, "lower_mark_eV": -8.0, "upper_mark_eV": -0.3}, "La 4f": {"electrons_per_atom": 0.2, "centre_eV": -1.88, "lower_mark_eV": -5.1, "upper_mark_eV": -0.2}, "Rh 4d": {"electrons_per_atom": 8.4, "centre_eV": -2.77, "lower_mark_eV": -4.7, "upper_mark_eV": -1.3}, "Ge 4s": {"electrons_per_atom": 1.4, "centre_eV": -9.1, "lower_mark_eV": -10.3, "upper_mark_eV": -4.5}, "Ge 4p": {"electrons_per_atom": 2.7, "centre_eV": -3.41, "lower_mark_eV": -6.0, "upper_mark_eV": -0.6}}, "states_at_the_fermi_level_per_eV_per_atom": 0.57, "mean_states_per_eV_per_atom_in_ranges_from_the_fermi_level": {"−1.5 to 0 eV": 0.57, "−0.3 to 0 eV": 0.58, "0 to 0.3 eV": 0.52, "0 to 1.5 eV": 0.49}, "shares_at_the_fermi_level_percent": {"Rh 4d": 34, "Ge 4p": 29, "La 5d": 25, "Ge 4s": 3, "La 4f": 3, "the rest": 6}, "states_at_the_fermi_level_per_eV_per_atom_of_its_element": {"La 5d": 0.72, "La 4f": 0.086, "Rh 4d": 0.49, "Ge 4s": 0.047, "Ge 4p": 0.41}}, "structure": {"origin_choice": 2, "cell": {"a": 4.301, "c": 10.059}, "sites": [["La", "2c", 0.25, 0.25, 0.2565], ["Rh", "2a", 0.75, 0.25, 0], ["Rh", "2c", 0.25, 0.25, 0.6257], ["Ge", "2b", 0.75, 0.25, 0.5], ["Ge", "2c", 0.25, 0.25, 0.8726]], "relaxed_in": "r²SCAN", "starting_structure": "a calculated one from the Alexandria database"}, "ground_state": {"method": "r²SCAN", "program": "our DFT code", "energy_above_hull_meV_per_atom": 21, "magnetic_order": "none"}, "notes_on_the_results": {"notes": ["Within 1.5 eV of the Fermi level the density of states, per eV and atom and averaged over about 0.1 eV, is highest (0.71) at +0.65 eV. Within 1.5 eV of the Fermi level it is lowest (0.32) at the upper end of that range.", "The remaining notes are on the crystal's structure and ground state.", "The crystal lies 21 meV per atom above another structure of this formula, one from the Materials Project in space group I4/mmm."]}, "run_times": {"this_property": ["Our DFT code, r²SCAN single point with density of states (10 atoms, 256 k-points, 1,575-point k-mesh for the density of states): 17 s on 16 vCPUs (AMD EPYC)."]}}